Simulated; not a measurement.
{"formula": "TaOsSb", "space_group": "F-43m", "property": "orbital make-up of the electronic states", "method": {"name": "r²SCAN, with Löwdin's projections of the states", "program": "our DFT code", "known_error": "In our tests on 61 crystals, our DFT code and VASP agreed within 0.05 eV on a centre and 1 point on a share nine times in ten, but another choice of orbitals often changes a share by 10 to 60% of itself, and typically moves a centre by 0.1 eV, or by 0.3 for an early metal's d and 0.7 for a metal's p."}, "notes": ["Our DFT code projects the states on free atoms' orbitals, made orthogonal by Löwdin's method, and our own script averages over energy, so counts and shares are approximate.", "A shell's centre is the mean energy of the middle 80% of its filled states, over all its element's atoms, and its marks are the means around their 10% and 90% points. Its count includes its share of the bonds, so a formally empty shell has one too.", "Energies are from the valence-band top, and states are counted down to −12 eV, or −17 for Ta 5d, Sb 5s and Sb 5p. A shell may have gaps between its marks, so its centre is a mean and needn't be a level. Weight in a distant band can pull a mark far out, and the centre too.", "The shares of the highest filled and the lowest empty state are means over any states that are degenerate with them. Those within 0.3 eV can differ, since a flatter band nearby can outweigh that state.", "The rest of the states lies in shells that aren't named, such as most elements' outer s, or in no orbital, as between the atoms. Most metals' empty p shells aren't projected on, so their neighbours' counts and shares take in part of that weight.", "These states are calculated without spin–orbit coupling, which would split Os 5d, Sb 5p and Ta 5d."], "caution": "The crystal's structure or ground state is in some doubt; see the notes after the results.", "values": {"filled_shells": {"Ta 5d": {"electrons_per_atom": 3.9, "centre_eV": -2.31, "lower_mark_eV": -5.7, "upper_mark_eV": -0.7}, "Os 5d": {"electrons_per_atom": 7.2, "centre_eV": -2.62, "lower_mark_eV": -4.9, "upper_mark_eV": -0.9}, "Sb 5s": {"electrons_per_atom": 1.5, "centre_eV": -10.39, "lower_mark_eV": -11.2, "upper_mark_eV": -6.2}, "Sb 5p": {"electrons_per_atom": 3.4, "centre_eV": -4.06, "lower_mark_eV": -6.1, "upper_mark_eV": -0.9}}, "shares_within_0.3_eV_of_the_valence_band_top_percent": {"Os 5d": 48, "Ta 5d": 26, "Sb 5p": 14, "the rest": 11}, "shares_within_0.3_eV_of_the_conduction_band_bottom_percent": {"Ta 5d": 91, "Sb 5p": 3, "Os 5d": 3, "the rest": 3}, "shares_of_the_highest_filled_state_percent": {"Os 5d": 52, "Ta 5d": 23, "Sb 5p": 13, "the rest": 12}, "shares_of_the_lowest_empty_state_percent": {"Ta 5d": 97, "the rest": 3}}, "structure": {"cell": {"a": 6.193}, "sites": [["Ta", "4a", 0, 0, 0], ["Os", "4c", 0.25, 0.25, 0.25], ["Sb", "4b", 0.5, 0.5, 0.5]], "relaxed_in": "r²SCAN", "starting_structure": "a calculated one from the Alexandria database"}, "ground_state": {"method": "r²SCAN", "program": "our DFT code", "energy_above_hull_meV_per_atom": 0, "magnetic_order": "none"}, "notes_on_the_results": {"notes": ["The remaining notes are on the crystal's structure and ground state.", "Without spin–orbit coupling, a narrow gap in r²SCAN of a compound of Sb, Te, Hg or Tl can be too wide as well as too narrow."]}, "run_times": {"this_property": ["Our DFT code, r²SCAN single point with density of states (3 atoms, 8×8×8 k-mesh, 16×16×16 k-mesh for the density of states): 23 s on 4 vCPUs (Intel Xeon)."]}}